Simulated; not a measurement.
{"formula": "Mn2Sb2O7", "space_group": "P3_121", "property": "orbital make-up of the electronic states", "method": {"name": "r²SCAN+U (U = 1.7 eV on Mn), with Löwdin's projections of the states", "program": "our DFT code", "known_error": "In our tests on eleven compounds of Cr to Ni, VASP's U, which acts on other orbitals than our DFT code's, gave the d states 1 to 9 points more of the valence edge, in one made the lowest empty state another band's, and moved the d states' centre up by up to 0.4 eV and the anion's p down by up to 0.6 in the five where those were compared, while another choice of orbitals often changes a share by 10 to 60% of itself."}, "notes": ["Our DFT code projects the states on free atoms' orbitals, made orthogonal by Löwdin's method, and our own script averages over energy, so counts and shares are approximate.", "A shell's centre is the mean energy of the middle 80% of its filled states, over all its element's atoms, and its marks are the means around their 10% and 90% points. Its count includes its share of the bonds, so a formally empty shell has one too.", "What a shell has below the lowest energy that is counted, as in the 2s bands of N, O and F, is left out, so its count can be short.", "Energies are from the valence-band top, and states are counted down to −12 eV, or −17 for Sb 5s. A shell may have gaps between its marks, so its centre is a mean and needn't be a level. Weight in a distant band can pull a mark far out, and the centre too.", "The U lowers the filled states of the shell that it acts on and raises the empty ones, so these figures depend on its size.", "The shares of the highest filled and the lowest empty state are means over any states that are degenerate with them. Those within 0.3 eV can differ, since a flatter band nearby can outweigh that state.", "These states are calculated without spin–orbit coupling, which would split Sb 5p.", "The remaining notes are on the crystal's structure and ground state.", "In our tests on oxides of divalent Mn or Ni, the gap in r²SCAN with a U was mostly too narrow, by up to 1.8 eV.", "r²SCAN+U can choose the wrong magnetic order, or give one to a crystal that really has none."], "caution": "Some of these results are doubtful; see the notes after them.", "structure": {"cell": {"a": 7.237, "c": 17.362}, "sites": [["Mn", "3a", 0.132, 0, "1/3"], ["Mn", "3b", 0.1816, 0, "5/6"], ["Mn", "6c", 0.1244, 0.4873, 0.3302], ["Sb", "3a", 0.6874, 0, "1/3"], ["Sb", "3b", 0.6664, 0, "5/6"], ["Sb", "6c", 0.1635, 0.5002, 0.8293], ["O", "6c", 0.031, 0.2286, 0.5298], ["O", "6c", 0.0373, 0.1848, 0.0545], ["O", "6c", 0.0558, 0.6126, 0.4645], ["O", "6c", 0.0589, 0.6896, 0.0535], ["O", "6c", 0.1529, 0.5605, 0.72], ["O", "6c", 0.1751, 0.435, 0.9374], ["O", "6c", 0.1974, 0.5544, 0.1905]], "relaxed_in": "r²SCAN+U (U = 1.7 eV on Mn)", "starting_structure": "a measured one from the Crystallography Open Database"}, "values": {"filled_shells": {"Mn 3d": {"electrons_per_atom": 5.1, "centre_eV": -2.96, "lower_mark_eV": -4.8, "upper_mark_eV": -1.2}, "Sb 5s": {"electrons_per_atom": 0.6, "centre_eV": -9.66, "lower_mark_eV": -11.0, "upper_mark_eV": -6.7}, "Sb 5p": {"electrons_per_atom": 1.1, "centre_eV": -6.29, "lower_mark_eV": -8.6, "upper_mark_eV": -3.9}, "O 2p": {"electrons_per_atom": 5.1, "centre_eV": -3.99, "lower_mark_eV": -7.3, "upper_mark_eV": -1.9}}, "shares_within_0.3_eV_of_the_valence_band_top_percent": {"Mn 3d": 50, "O 2p": 41, "the rest": 8}, "shares_within_0.3_eV_of_the_conduction_band_bottom_percent": {"Sb 5s": 33, "O 2p": 18, "Mn 3d": 2, "Sb 5p": 1, "the rest": 45}, "shares_of_the_highest_filled_state_percent": {"Mn 3d": 48, "O 2p": 43, "the rest": 8}, "shares_of_the_lowest_empty_state_percent": {"Sb 5s": 33, "O 2p": 15, "Mn 3d": 1, "Sb 5p": 1, "the rest": 51}}, "ground_state": {"method": "r²SCAN+U", "program": "our DFT code", "energy_above_hull_meV_per_atom": 21, "magnetic_order": "ferrimagnetic", "kind_of_order_is_decided_in_this_method": false}, "notes_on_the_results": {"notes": ["The rest of the states lies in shells that aren't named, such as most elements' outer s, or in no orbital, as between the atoms. At the conduction-band bottom it is so large that the named shells are a poor description. Most metals' empty p shells aren't projected on, so their neighbours' counts and shares take in part of that weight.", "The remaining notes are on the crystal's structure and ground state.", "The magnetic order is undecided, since the lowest states are too close to rank with confidence.", "The gap depends on the order: in r²SCAN+U and on the same k-points, another state, with a net moment of 5.0 μB per formula unit, has a gap that is 0.08 eV narrower."]}, "run_times": {"this_property": ["Our DFT code, r²SCAN+U single point with density of states (66 atoms, 75 k-points, 324-point k-mesh for the density of states, spin-polarised): 19 min on 16 vCPUs (AMD EPYC)."]}}